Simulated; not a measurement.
{"formula": "Sc2AuAl2", "space_group": "P4/mbm", "property": "plasma frequency and Fermi velocity", "method": {"name": "r²SCAN", "program": "The DFT code and BoltzTraP2 26.3.1", "known_error": "In our tests on 28 metals, its plasma frequencies missed the measured ones by 13% in the median and were mostly too high, most of all in the magnets Fe and FeSn, at 1.7 and 2.6 times the measured."}, "notes": ["BoltzTraP2 interpolated the bands from 273 irreducible k-points. The sums over the Fermi surface are at 300 K, without spin–orbit coupling. The plasma frequency is Drude's, unscreened. All electrons are taken to have one mean free path λ, which isn't calculated. Correlations that make electrons heavier are left out."], "structure": {"cell": {"a": 6.628, "c": 4.364}, "sites": [["Sc", "4g", 0.1666, 0.6666, 0], ["Au", "2b", 0, 0, 0.5], ["Al", "4h", 0.3629, 0.8629, 0.5]], "relaxed_in": "r²SCAN", "starting_structure": "a calculated one from the Alexandria database"}, "values": {"plasma_frequency_eV": 2.9, "rms_fermi_velocity_1e5_m_per_s": 3.11, "resistivity_times_mean_free_path_1e-16_ohm_m2": 19.2, "lowest_plasma_frequency_eV": 2.68, "highest_plasma_frequency_eV": 3.29, "resistivity_times_mean_free_path_along_best_axis_1e-16_ohm_m2": 14.5, "resistivity_times_mean_free_path_along_worst_axis_1e-16_ohm_m2": 23.0}, "ground_state": {"method": "r²SCAN", "program": "dft", "energy_above_hull_meV_per_atom": 57, "magnetic_order": "none"}, "notes_on_the_results": {"notes": ["The plasma frequency is 2.68 eV in the ab plane and 3.29 along c, with a root mean square of 2.90. On their own k-mesh, these sums have 0.64 states per eV and atom at the Fermi level.", "The resistivity times λ is 23.0 × 10⁻¹⁶ Ω m² in the ab plane and 14.5 along c, with a harmonic mean of 19.2."]}, "run_times": {"this_property": ["r²SCAN single point with band energies (10 atoms, 216 k-points, bands at 48 k-points): 13 s on 4 vCPUs (Intel Xeon).", "r²SCAN single point with band energies, 4 runs (10 atoms, 216 k-points): from 8 s (bands at 117 k-points) to 12 s (bands at 320 k-points) on 16 vCPUs (AMD EPYC), summing to 40 s.", "BoltzTraP2, band interpolation and Boltzmann transport, 3 runs (10 atoms): from 3 s (7 bands, 48 irreducible k-points) to 4 s (8 bands, 117 irreducible k-points) on 4 vCPUs (AMD EPYC), summing to 10 s.", "Together these used 12 vCPU-minutes."]}}